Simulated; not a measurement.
{"material": "α-FeSi₂ on InP(110)", "family": "semiconductors under one contact", "design": {"semiconductor": "InP", "face": "(110)", "contact": "alpha-FeSi2"}, "name": "α-FeSi₂ on InP(110)", "semiconductor": "InP", "semiconductor_face": "(110)", "contact": "alpha-FeSi2", "contact_structure": "tetragonal", "contact_space_group": "P4/mmm", "spin": "none, so any magnetic order is left out", "terminating_element": null, "segregated_element": null, "method": "Periodic cells of alternating semiconductor and contact, each with two interfaces and its own orientation of the contact, which takes the strain. The learned potential PET-MAD chose each cell's endings and arrangement. Our DFT code then relaxed all but the semiconductor's middle in r²SCAN (PAW, 480 eV). A barrier joins r²SCAN's Fermi level to the bulk's HSE06 band edges through the electrostatic potential in that middle, with spin–orbit coupling in the valence edge. It and the interface energy are means of the cell's two interfaces. The interface energy is against the bulk semiconductor and the strained contact, whose strain energy is the learned potential's, at the chemical potentials given, which are in the middle of any range that is left free, and against the pure element for any added atoms. That with no reservoir has each cell at the potentials that favour it least, of those that the two crystals allow. A relaxation has settled once its forces are under 0.12 eV/Å and the next step promises under 0.03 eV, or once they are under 0.35 eV/Å and two steps have gained under 0.03 eV.", "check_against_measurements": {"summary": "The calculated electron barriers were compared with 84 published values, for cleanly laid metals and a few silicides on 16 semiconductors, and their difference between two semiconductors under one contact was 0.42 eV off (root mean square), or 0.38 eV without two partly finished cases. Diamond, SiC, GaN and ZnO were then set aside, as their barriers had been 0.6 to 1.2 eV off in separate checks of changing the contact, and on the other eleven it was 0.30 eV off, against 0.58 eV for predicting none, with barriers that were 0.16 eV too low on average, and nearly 0.4 eV on ZnS, ZnTe and CdTe. The difference between two contacts on one III–V crystal was worse than predicting none, and so was that between two nitrides or other such compounds on Si or Ge. On Ge, counting a later comparison, six of the seven contacts that were calculated under 0.35 eV measure 0.49 to 0.60. The ordered alloys, InAs, GaSb, AlSb, AlP, BP, BAs, BeTe, CdSe, the polar faces of CdS, compound contacts on any of these but Si and Ge, hole barriers, interface energies and the effect of changing the face are unchecked.", "properties": {"electron barrier": {"bar": "missed, with an error in a change of 0.42 eV, against a bar of 0.40 and 1.50 for predicting no change, once two partly finished cases are counted", "least_change_taken_as_resolved": "0.45 eV"}}, "failed": {"a barrier's change between two contacts on one III–V crystal": "an error in a change of 0.22 eV, against a bar of 0.40 and 0.17 for predicting no change", "a barrier's change between two nitrides or other such compounds on Si or Ge": "an error in a change of 0.36 eV, against a bar of 0.40 and 0.26 for predicting no change"}}, "notes": ["with one cell, the barrier is that of the arrangement found, and another search could give a different one", "every interface is clean and at 0 K; the search lets the outer 3 to 4 Å of each crystal mix, which for a reactive metal can take up most or all of the contact, as that may be only 11 Å thick", "the search is short and can miss the lowest arrangement, and the barriers have no image lowering or band bending", "the k-mesh is shifted to leave out the zone's centre, so states at a band's very edge aren't sampled; a negative barrier means that the Fermi level lies in the band, and its size is rough", "VASP supplied the band edges' small steps from the k-mesh to the true extrema, and the spin–orbit shift"], "caution": "Some of these results are doubtful; see the notes after them.", "electron_barrier_eV": 0.29, "hole_barrier_eV": 1.05, "hse06_band_gap_eV": 1.34, "interface_energy_J_per_m2": 1.61, "interface_energy_with_no_reservoir_J_per_m2": 2.12, "values_are": "means over the cells", "cells_without_a_result": 0, "barrier_standard_error_eV": 0.14, "barrier_standard_error_is": "from the 0.14 eV by which such a contact's cells usually scatter", "chemical_potentials_against_the_elements_eV": {"In": -0.38, "P": -0.38, "Fe": -0.32, "Si": -0.16}, "cells": [{"contact_face": "(001)", "contact_strains_percent": [4.3, -1.6], "area_angstrom2": 73.9, "formula": "Fe40In39P43Si60", "electron_barrier_eV": 0.29, "hole_barrier_eV": 1.05, "interface_energy_J_per_m2": 1.61, "rough_electron_barriers_at_the_semiconductors_upper_and_lower_faces_from_the_field_in_its_middle_eV": [0.24, 0.34], "k_mesh": [4, 2, 1], "largest_force_eV_per_angstrom": 0.03, "relaxation_settled": true, "thickest_mixed_layer_angstrom": 0.0, "contact_atoms": 100, "contact_atoms_over_3.6_angstrom_from_the_semiconductors": 61, "structure_from_the_learned_potential": {"lattice_angstrom": [[0.0, 5.904, 0.0], [-12.523, 0.0, 0.0], [-5.234, 0.672, 43.908]], "species": ["Si", "Si", "Si", "Si", "Si", "Si", "Si", "Si", "Si", "Si", "Fe", "Fe", "Fe", "Fe", "Fe", "Fe", "Fe", "Fe", "Fe", "Fe", "P", "P", "P", "P", "P", "In", "In", "In", "In", "In", "P", "In", "P", "P", "P", "In", "P", "P", "In", "In", "In", "In", "In", "P", "P", "P", "In", "In", "In", "P", "P", "P", "In", "In", "In", "P", "P", "P", "In", "In", "In", "P", "P", "P", "In", "In", "In", "P", "P", "P", "In", "In", "In", "P", "P", "P", "P", "In", "P", "In", "P", "In", "In", "In", "P", "P", "In", "P", "P", "P", "P", "In", "In", "In", "In", "In", "In", "P", "P", "P", "P", "P", "Fe", "Fe", "Fe", "Fe", "Fe", "Fe", "Fe", "Fe", "Fe", "Fe", "Si", "Si", "Si", "Si", "Si", "Si", "Si", "Si", "Si", "Si", "Si", "Si", "Si", "Si", "Si", "Si", "Si", "Si", "Si", "Si", "Fe", "Fe", "Fe", "Fe", "Fe", "Fe", "Fe", "Fe", "Fe", "Fe", "Si", "Si", "Si", "Si", "Si", "Si", "Si", "Si", "Si", "Si", "Si", "Si", "Si", "Si", "Si", "Si", "Si", "Si", "Si", "Si", "Fe", "Fe", "Fe", "Fe", "Fe", "Fe", "Fe", "Fe", "Fe", "Fe", "Si", "Si", "Si", "Si", "Si", "Si", "Si", "Si", "Si", "Si"], "cartesian_positions_angstrom": [[-6.713, 2.025, -14.731], [-1.621, 4.419, -14.74], [-2.948, 0.867, -14.744], [-0.414, 2.02, -14.71], [-10.45, 3.186, -14.665], [-5.44, 5.593, -14.666], [-4.222, 3.223, -14.655], [-11.716, 5.544, -14.629], [-7.978, 4.404, -14.579], [-9.176, 0.823, -14.536], [-3.446, 5.011, -13.494], [-6.085, 3.753, -13.467], [-2.243, 2.612, -13.462], [-4.792, 1.446, -13.368], [-11.171, 1.476, -13.345], [-7.22, 0.325, -13.339], [-9.922, 4.917, -13.324], [-8.565, 2.614, -13.307], [-12.397, 3.758, -13.293], [-1.125, 0.291, -13.289], [-1.814, 4.37, -12.156], [-3.048, 1.026, -12.078], [-6.631, 2.126, -12.054], [-10.304, 3.043, -12.021], [-0.511, 2.027, -12.0], [-5.202, 5.269, -11.57], [-11.613, 5.631, -11.415], [-8.276, 5.151, -11.378], [-1.979, 3.088, -9.71], [-6.266, 2.676, -9.456], [-4.294, 4.324, -9.383], [-10.446, 3.027, -9.323], [-12.418, 4.602, -9.256], [-8.253, 4.266, -9.091], [-2.115, 1.586, -7.456], [-4.121, 5.859, -7.333], [-10.431, 1.473, -7.317], [-6.217, 1.401, -7.278], [-8.334, 0.044, -7.216], [-0.053, 0.121, -7.199], [-10.436, 2.952, -5.218], [-6.262, 2.952, -5.218], [-2.087, 2.952, -5.218], [0.0, 4.428, -5.218], [-8.349, 4.428, -5.218], [-4.174, 4.428, -5.218], [-8.349, 0.0, -3.131], [-4.174, 0.0, -3.131], [0.0, 0.0, -3.131], [-10.436, 1.476, -3.131], [-6.262, 1.476, -3.131], [-2.087, 1.476, -3.131], [-6.262, 2.952, -1.044], [-2.087, 2.952, -1.044], [-10.436, 2.952, -1.044], [-8.349, 4.428, -1.044], [-4.174, 4.428, -1.044], [0.0, 4.428, -1.044], [-4.174, 0.0, 1.044], [0.0, 0.0, 1.044], [-8.349, 0.0, 1.044], [-6.262, 1.476, 1.044], [-2.087, 1.476, 1.044], [-10.436, 1.476, 1.044], [-2.087, 2.952, 3.131], [-10.436, 2.952, 3.131], [-6.262, 2.952, 3.131], [-4.174, 4.428, 3.131], [0.0, 4.428, 3.131], [-8.349, 4.428, 3.131], [0.0, 0.0, 5.218], [-8.349, 0.0, 5.218], [-4.174, 0.0, 5.218], [-2.087, 1.476, 5.218], [-10.436, 1.476, 5.218], [-6.262, 1.476, 5.218], [-4.2, 4.37, 7.241], [-2.074, 2.985, 7.266], [-12.493, 4.418, 7.288], [-6.306, 2.927, 7.32], [-8.362, 4.442, 7.339], [-10.418, 2.917, 7.353], [-4.16, 5.862, 9.259], [-0.025, 0.06, 9.302], [-2.132, 1.465, 9.316], [-6.239, 1.413, 9.42], [-8.367, 5.891, 9.454], [-10.444, 1.491, 9.538], [-0.16, 4.397, 11.27], [-4.08, 4.49, 11.369], [-8.291, 4.274, 11.426], [-6.101, 2.908, 11.474], [-2.14, 2.761, 11.491], [-10.566, 2.994, 11.679], [-4.34, 5.796, 13.555], [-0.788, 5.109, 13.561], [-7.403, 5.098, 13.619], [-2.071, 1.74, 14.015], [-5.623, 2.722, 14.123], [-11.634, 2.785, 14.154], [-8.303, 1.685, 14.17], [-10.62, 0.19, 14.184], [-12.47, 1.014, 15.319], [-6.341, 0.97, 15.348], [-3.813, 2.123, 15.341], [-1.21, 3.253, 15.417], [-2.46, 5.765, 15.418], [-10.063, 2.102, 15.515], [-7.536, 3.255, 15.522], [-11.292, 4.477, 15.544], [-5.124, 4.423, 15.539], [-8.866, 5.735, 15.592], [-3.153, 3.92, 16.612], [-4.389, 0.359, 16.669], [-0.659, 5.113, 16.708], [-9.413, 3.895, 16.774], [-1.896, 1.566, 16.742], [-6.926, 5.09, 16.77], [-5.698, 2.659, 16.789], [-11.982, 2.699, 16.812], [-10.719, 0.385, 16.825], [-8.124, 1.53, 16.826], [-0.664, 5.081, 19.071], [-11.944, 2.704, 19.129], [-10.693, 0.354, 19.137], [-3.15, 3.894, 19.016], [-1.907, 1.536, 19.085], [-6.908, 5.082, 19.1], [-5.661, 2.698, 19.108], [-4.403, 0.358, 19.045], [-9.424, 3.888, 19.107], [-8.162, 1.532, 19.14], [-1.292, 3.304, 20.464], [-0.043, 0.937, 20.496], [-11.313, 4.482, 20.48], [-3.779, 2.127, 20.451], [-2.534, 5.664, 20.441], [-7.537, 3.307, 20.487], [-6.277, 0.944, 20.492], [-5.023, 4.49, 20.44], [-10.055, 2.123, 20.499], [-8.795, 5.664, 20.485], [-0.674, 5.069, 21.84], [-11.944, 2.716, 21.846], [-10.684, 0.348, 21.847], [-3.16, 3.901, 21.821], [-1.921, 1.531, 21.834], [-6.904, 5.077, 21.832], [-5.645, 2.728, 21.827], [-4.397, 0.355, 21.821], [-9.426, 3.899, 21.843], [-8.165, 1.535, 21.841], [-0.668, 5.06, 24.173], [-11.941, 2.703, 24.169], [-10.689, 0.337, 24.168], [-3.151, 3.888, 24.16], [-1.911, 1.52, 24.169], [-6.91, 5.068, 24.149], [-5.645, 2.714, 24.149], [-4.392, 0.349, 24.152], [-9.429, 3.89, 24.162], [-8.169, 1.526, 24.154], [-1.292, 3.291, 25.541], [-0.044, 0.927, 25.534], [-11.31, 4.476, 25.537], [-3.778, 2.116, 25.538], [-2.534, 5.658, 25.551], [-7.534, 3.301, 25.512], [-6.275, 0.94, 25.496], [-5.024, 4.484, 25.513], [-10.051, 2.116, 25.506], [-8.795, 5.658, 25.52], [-0.671, 5.072, 26.95], [-11.939, 2.7, 26.875], [-10.68, 0.353, 26.903], [-3.161, 3.885, 26.907], [-1.912, 1.522, 26.968], [-6.895, 5.081, 26.857], [-5.655, 2.708, 26.873], [-4.41, 0.344, 26.92], [-9.424, 3.885, 26.905], [-8.163, 1.533, 26.854]]}, "structure_relaxed_in_r2scan": {"lattice_angstrom": [[0.0, 5.904, 0.0], [-12.523, 0.0, 0.0], [-5.228, 0.692, 44.012]], "species": ["Si", "Si", "Si", "Si", "Si", "Si", "Si", "Si", "Si", "Si", "Fe", "Fe", "Fe", "Fe", "Fe", "Fe", "Fe", "Fe", "Fe", "Fe", "P", "P", "P", "P", "P", "In", "In", "In", "In", "In", "P", "In", "P", "P", "P", "In", "P", "P", "In", "In", "In", "In", "In", "P", "P", "P", "In", "In", "In", "P", "P", "P", "In", "In", "In", "P", "P", "P", "In", "In", "In", "P", "P", "P", "In", "In", "In", "P", "P", "P", "In", "In", "In", "P", "P", "P", "P", "In", "P", "In", "P", "In", "In", "In", "P", "P", "In", "P", "P", "P", "P", "In", "In", "In", "In", "In", "In", "P", "P", "P", "P", "P", "Fe", "Fe", "Fe", "Fe", "Fe", "Fe", "Fe", "Fe", "Fe", "Fe", "Si", "Si", "Si", "Si", "Si", "Si", "Si", "Si", "Si", "Si", "Si", "Si", "Si", "Si", "Si", "Si", "Si", "Si", "Si", "Si", "Fe", "Fe", "Fe", "Fe", "Fe", "Fe", "Fe", "Fe", "Fe", "Fe", "Si", "Si", "Si", "Si", "Si", "Si", "Si", "Si", "Si", "Si", "Si", "Si", "Si", "Si", "Si", "Si", "Si", "Si", "Si", "Si", "Fe", "Fe", "Fe", "Fe", "Fe", "Fe", "Fe", "Fe", "Fe", "Fe", "Si", "Si", "Si", "Si", "Si", "Si", "Si", "Si", "Si", "Si"], "cartesian_positions_angstrom": [[-6.702, 2.033, -14.753], [-1.646, 4.418, -14.769], [-2.955, 0.854, -14.77], [-0.429, 2.012, -14.74], [-10.447, 3.182, -14.69], [-5.441, 5.59, -14.686], [-4.236, 3.229, -14.673], [-11.718, 5.54, -14.661], [-7.978, 4.403, -14.607], [-9.173, 0.813, -14.578], [-3.454, 5.024, -13.492], [-6.098, 3.769, -13.468], [-2.26, 2.605, -13.518], [-4.807, 1.442, -13.408], [-11.178, 1.465, -13.382], [-7.223, 0.323, -13.373], [-9.931, 4.908, -13.348], [-8.558, 2.61, -13.356], [-12.423, 3.75, -13.339], [-1.135, 0.282, -13.274], [-1.839, 4.329, -12.148], [-3.057, 1.064, -12.059], [-6.631, 2.101, -12.058], [-10.282, 3.025, -12.039], [-0.495, 2.043, -12.03], [-5.19, 5.247, -11.559], [-11.63, 5.595, -11.432], [-8.284, 5.164, -11.39], [-2.003, 3.083, -9.705], [-6.271, 2.656, -9.445], [-4.31, 4.312, -9.365], [-10.456, 3.008, -9.334], [-12.426, 4.583, -9.252], [-8.258, 4.255, -9.109], [-2.111, 1.592, -7.446], [-4.119, 5.871, -7.335], [-10.425, 1.472, -7.304], [-6.222, 1.396, -7.253], [-8.335, 0.033, -7.232], [-0.045, 0.121, -7.211], [-10.436, 2.952, -5.218], [-6.262, 2.952, -5.218], [-2.087, 2.952, -5.218], [0.0, 4.428, -5.218], [-8.349, 4.428, -5.218], [-4.174, 4.428, -5.218], [-8.349, 0.0, -3.131], [-4.174, 0.0, -3.131], [0.0, 0.0, -3.131], [-10.436, 1.476, -3.131], [-6.262, 1.476, -3.131], [-2.087, 1.476, -3.131], [-6.262, 2.952, -1.044], [-2.087, 2.952, -1.044], [-10.436, 2.952, -1.044], [-8.349, 4.428, -1.044], [-4.174, 4.428, -1.044], [0.0, 4.428, -1.044], [-4.174, 0.0, 1.044], [0.0, 0.0, 1.044], [-8.349, 0.0, 1.044], [-6.262, 1.476, 1.044], [-2.087, 1.476, 1.044], [-10.436, 1.476, 1.044], [-2.087, 2.952, 3.131], [-10.436, 2.952, 3.131], [-6.262, 2.952, 3.131], [-4.174, 4.428, 3.131], [0.0, 4.428, 3.131], [-8.349, 4.428, 3.131], [0.0, 0.0, 5.218], [-8.349, 0.0, 5.218], [-4.174, 0.0, 5.218], [-2.087, 1.476, 5.218], [-10.436, 1.476, 5.218], [-6.262, 1.476, 5.218], [-4.201, 4.362, 7.226], [-2.072, 2.984, 7.269], [-12.495, 4.416, 7.276], [-6.306, 2.92, 7.33], [-8.36, 4.439, 7.326], [-10.416, 2.919, 7.354], [-4.152, 5.844, 9.251], [-0.025, 0.054, 9.297], [-2.13, 1.453, 9.295], [-6.234, 1.39, 9.408], [-8.371, 5.881, 9.455], [-10.445, 1.483, 9.506], [-0.113, 4.37, 11.249], [-4.085, 4.451, 11.348], [-8.312, 4.234, 11.398], [-6.123, 2.873, 11.472], [-2.116, 2.759, 11.47], [-10.556, 2.9, 11.698], [-4.342, 5.782, 13.523], [-0.788, 5.107, 13.527], [-7.44, 5.068, 13.589], [-2.103, 1.732, 13.989], [-5.619, 2.72, 14.136], [-11.642, 2.778, 14.146], [-8.318, 1.686, 14.139], [-10.585, 0.227, 14.152], [-12.446, 1.022, 15.291], [-6.33, 0.972, 15.354], [-3.81, 2.134, 15.382], [-1.196, 3.253, 15.384], [-2.454, 5.779, 15.394], [-10.06, 2.11, 15.537], [-7.539, 3.26, 15.505], [-11.294, 4.497, 15.525], [-5.13, 4.446, 15.514], [-8.84, 5.742, 15.584], [-3.158, 3.938, 16.609], [-4.382, 0.365, 16.672], [-0.66, 5.107, 16.687], [-9.413, 3.911, 16.771], [-1.893, 1.575, 16.736], [-6.922, 5.086, 16.761], [-5.694, 2.671, 16.776], [-11.972, 2.7, 16.801], [-10.699, 0.38, 16.816], [-8.122, 1.54, 16.818], [-0.66, 5.088, 19.077], [-11.941, 2.718, 19.132], [-10.687, 0.362, 19.144], [-3.152, 3.908, 19.033], [-1.907, 1.544, 19.093], [-6.909, 5.09, 19.108], [-5.663, 2.712, 19.116], [-4.404, 0.366, 19.063], [-9.428, 3.904, 19.119], [-8.166, 1.543, 19.146], [-1.292, 3.312, 20.478], [-0.041, 0.947, 20.51], [-11.312, 4.493, 20.498], [-3.782, 2.136, 20.471], [-2.533, 5.674, 20.465], [-7.541, 3.315, 20.5], [-6.28, 0.953, 20.51], [-5.028, 4.498, 20.464], [-10.059, 2.132, 20.507], [-8.792, 5.674, 20.504], [-0.67, 5.078, 21.864], [-11.941, 2.722, 21.869], [-10.679, 0.357, 21.872], [-3.16, 3.906, 21.848], [-1.918, 1.541, 21.859], [-6.906, 5.083, 21.858], [-5.651, 2.732, 21.854], [-4.398, 0.361, 21.848], [-9.428, 3.903, 21.868], [-8.168, 1.544, 21.866], [-0.667, 5.075, 24.212], [-11.94, 2.719, 24.209], [-10.685, 0.355, 24.208], [-3.154, 3.9, 24.2], [-1.911, 1.537, 24.21], [-6.914, 5.08, 24.191], [-5.653, 2.725, 24.192], [-4.398, 0.36, 24.194], [-9.43, 3.903, 24.203], [-8.173, 1.542, 24.196], [-1.291, 3.307, 25.593], [-0.044, 0.943, 25.577], [-11.31, 4.491, 25.579], [-3.783, 2.127, 25.581], [-2.535, 5.671, 25.587], [-7.538, 3.312, 25.562], [-6.28, 0.95, 25.544], [-5.029, 4.496, 25.561], [-10.057, 2.129, 25.56], [-8.797, 5.673, 25.563], [-0.665, 5.086, 27.005], [-11.935, 2.715, 26.938], [-10.681, 0.359, 26.964], [-3.166, 3.898, 26.965], [-1.919, 1.532, 27.019], [-6.907, 5.089, 26.918], [-5.659, 2.717, 26.931], [-4.407, 0.355, 26.977], [-9.421, 3.9, 26.965], [-8.165, 1.541, 26.917]]}}], "notes_on_the_results": {"notes": ["in cell 1 the two interfaces together are rich in the semiconductor's anions, as the search could choose among a face's endings and add atoms; a real contact with fewer to draw on could have another barrier", "the search could add or remove atoms at the chemical potentials given, as if from a reservoir, and the interface energy includes what that gained; had the two crystals been their only source, with pure elements left over, the same cells would give 2.12 J/m², or less if those elements reacted in turn"]}, "run_times": ["structure search with the learned potential PET-MAD, 5 runs (100 to 244 atoms): 682 to 1,420 s each on 16 vCPUs (AMD EPYC, Intel Xeon).", "r²SCAN relaxation in our DFT code (182 atoms): 320 s on 16 vCPUs (AMD EPYC).", "r²SCAN single point in our DFT code (182 atoms): 978 s on 16 vCPUs (AMD EPYC)."]}